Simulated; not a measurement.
{"formula": "KPbPuCl6", "space_group": "P4_2nm", "property": "magnetic ground state among collinear orders", "method": {"name": "r²SCAN+rVV10", "program": "dft", "known_error": "On compounds of Ce, Yb and the actinides in our tests, it told rightly whether a magnet has a net moment or is an antiferromagnet in 29 of 41, and gave moments to 30 of 43 that have no magnetic order."}, "notes": ["The moments are spins alone, and a site's is that within a sphere whose radius is about 0.4 of its atom's shortest bond.", "The values with spin–orbit coupling rest on a further run, with no atom moved and the spins started along c. All the others leave it out. A small change in an actinide's spin doesn't show that the coupling matters little.", "A partly filled 5f shell has several states in r²SCAN, and a calculation can end in one that is up to 0.1 eV per atom above the lowest, with another gap and another ranking of the magnetic orders.", "The moments on plutonium are the spins alone, without the orbital moment, which opposes the spin and is usually as large or larger. The real moments on plutonium, and their order, may be quite different, or they may vanish. With five 5f electrons plutonium's real moment is about 1 μB at most, and with six it is zero, so a larger spin here doesn't mean a larger real moment.", "r²SCAN puts the filled 5f levels of plutonium too high and the empty ones too low, so the real gap may be much wider than r²SCAN's, as it was by 1.5 to 2 eV in our tests of three dioxides.", "With spin–orbit coupling a gap in r²SCAN+rVV10 is usually too narrow, so it needn't be nearer the real one than the gap without."], "caution": "Some of these results are doubtful; see the notes after them.", "structure": {"cell": {"a": 6.677, "c": 13.304}, "sites": [["K", "2a", 0, 0, 0], ["Pb", "2a", 0, 0, 0.3325], ["Pu", "2a", 0, 0, 0.6658], ["Cl", "4c", 0.1826, 0.1826, 0.5059], ["Cl", "4c", 0.1962, 0.1962, 0.8169], ["Cl", "4c", 0.2125, 0.2125, 0.1738]], "relaxed_in": "r²SCAN+rVV10", "starting_structure": "a calculated one from the Alexandria database"}, "values": {"magnetic_order": "ferromagnetic", "kind_of_order_is_decided_in_this_method": false, "net_moment_μB_per_formula_unit": 5.0, "magnetisation_T": 0.2, "site_moments_μB": {"Pu": 4.71}, "with_spin_orbit": {"sizes_of_spin_moments_μB": {"Pu": 4.54}, "net_spin_moment_μB_per_formula_unit": 4.85}, "without_it_on_the_same_k_points": {"sizes_of_spin_moments_μB": {"Pu": 4.71}, "net_spin_moment_μB_per_formula_unit": 5.0}, "list_of_orders": [{"order": "parallel spins", "energy_meV_per_magnetic_atom": 0}, {"order": "spins opposed in all of the Pu–Pu pairs at 6.68 Å and none at 8.16 Å", "energy_meV_per_magnetic_atom": 0.0}, {"order": "spins opposed in none of the Pu–Pu pairs at 6.68 Å and half at 8.16 Å", "energy_meV_per_magnetic_atom": 0.1}, {"order": "spins opposed in all of the Pu–Pu pairs at 6.68 Å and half at 8.16 Å", "energy_meV_per_magnetic_atom": 0.1}]}, "ground_state": {"method": "r²SCAN+rVV10", "program": "dft", "energy_above_hull_meV_per_atom": 84}, "notes_on_the_results": {"notes": ["By their coarse meshes of k-points, the list's energies can be several meV off.", "The lowest orders that were compared lie within 1 meV per magnetic atom of each other, so in this method the crystal would order only below about 10 K, if at all, unless other pairs of spins couple more strongly.", "The magnetic order is undecided, since the lowest states are too close to rank with confidence. One of them has opposed spins and no net moment, and the values are for another.", "This is the lowest state found from seven collinear starts. The list's distances and energies, per Pu, are from rougher runs with fewer k-points, on the structure relaxed from parallel spins. With the full k-points, and relaxed only where that promised a gain, the best other state lies within 0.1 meV per Pu of it. The list leaves out further states, from +0.2 up."]}}